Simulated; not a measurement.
{"formula": "Ba2AgAl", "space_group": "P2_1/m", "property": "relaxed structure and formation energy", "method": {"name": "r²SCAN", "program": "dft", "known_error": "On alloys and other crystals with few anions or none in our tests, it missed measured formation enthalpies by 0.05 eV per atom and volumes by 1.5% on average. Its competing phases and elements may have used any of our builds. Put on one zero, their energies agreed within 0.13 meV per atom in nine of ten, but about one magnetic run in fifty ended in another state."}, "notes": ["The hull is built from a list of measured and predicted phases of these elements, in the same method. Most of those were relaxed by a learned potential and then loosely by DFT, which in a few left the potential's cell as it was.", "In our tests the cohesive energies of 22 transition metals missed by 0.4 eV per atom on average, and a compound carries its elements' errors in proportion.", "The states at the Fermi level are averaged over about 0.1 eV.", "A label such as Ba1 counts that element's sites, in the structure's order.", "The formation energy is relative to bcc Ba, fcc Ag and fcc Al.", "Our list of phases has no other structure of this formula, so none was compared."], "values": {"formation_energy_eV_per_atom": -0.221, "energy_above_hull_meV_per_atom": 44, "cohesive_energy_eV_per_atom": 2.85, "band_gap_eV": 0.0, "states_at_fermi_level_per_eV_per_atom": 0.48, "unenhanced_sommerfeld_coefficient_mJ_per_K2_per_mol_of_atoms": 1.13, "density_g_per_cm3": 4.59, "volume_Å3_per_atom": 37.03, "magnetic_order": "none", "dimensions_of_bonding": 3, "is_polar": false, "nearest_neighbours_Å": {"Ag–Al": 2.64, "Ba–Ag": 3.37}, "neighbours": {"Ba1": "4 Ag (1 at 3.42, 1 at 3.43 and 2 at 3.84 Å), 3 Al (1 at 3.45 and 2 at 3.76 Å) and 6 Ba (2 at 4.22, 2 at 4.30 and 2 at 4.38 Å)", "Ba2": "3 Ag (1 at 3.37 and 2 at 3.86 Å), 4 Al (1 at 3.48, 1 at 3.63 and 2 at 3.75 Å) and 6 Ba (2 at 4.12, 2 at 4.22 and 2 at 4.30 Å)", "Ag": "2 Al at 2.64 Å (136° apart) and 7 Ba at 3.37 to 3.86 Å", "Al": "2 Ag at 2.64 Å (136° apart) and 7 Ba at 3.45 to 3.76 Å"}, "lowest_mixture_of_other_formulas": [{"formula": "BaAg", "space_group": "Pnma", "share_of_atoms": 0.5, "formation_energy_eV_per_atom": -0.267, "structure_is_from": "the Materials Project"}, {"formula": "Ba4Al5", "space_group": "P6_3/mmc", "share_of_atoms": 0.45, "formation_energy_eV_per_atom": -0.292, "structure_is_from": "the Materials Project"}, {"formula": "Ba", "share_of_atoms": 0.05}], "energy_above_that_mixture_meV_per_atom": 44}, "structure": {"cell": {"a": 6.303, "b": 4.897, "c": 9.761, "beta": 100.52}, "sites": [["Ba", "2e", 0.2175, 0.25, 0.4162], ["Ba", "2e", 0.7273, 0.25, 0.9373], ["Ag", "2e", 0.6785, 0.25, 0.2758], ["Al", "2e", 0.1923, 0.25, 0.7666]], "relaxed_in": "r²SCAN", "before_relaxation": {"source": "a guess, made by putting other elements into a known structure and scaling its cell", "space_group": "P2_1/m", "cell": {"a": 6.452, "b": 5.022, "c": 9.587, "beta": 104.94}, "sites": [["Ba", "2e", 0.2133, 0.25, 0.4229], ["Ba", "2e", 0.7168, 0.25, 0.9355], ["Ag", "2e", 0.6632, 0.25, 0.2814], ["Al", "2e", 0.1633, 0.25, 0.7755]]}}, "notes_on_the_results": {"notes": ["DFT reaches this structure both by itself and after a learned potential has taken the relaxation's first steps. No distortion of lower symmetry was looked for, except any that an order of spins or orbitals brings, so the crystal may be unstable against one.", "No lower state came from starting with parallel or opposed spins."]}, "run_times": {"relaxation_and_ground_state": ["The learned potential PET-MAD, first guess at the structure, which DFT may not use (8 atoms): 13 s on 4 vCPUs (AMD EPYC).", "r²SCAN single point, 3 runs (8 atoms): from 20 s (120 k-points, light settings) to 49 s (36 k-points, spin-polarised) on 4 vCPUs (Intel Xeon), summing to 1.9 min.", "r²SCAN single point, 7 runs (spin-polarised, light settings): from 10 s to 22 s (both of those: 8 atoms, 120 k-points) on 16 vCPUs, summing to 97 s.", "r²SCAN relaxation, 3 runs (8 atoms): from 11 s (60 k-points, 5 steps) to 21 s (280 k-points, 4 steps) on 16 vCPUs, summing to 44 s.", "r²SCAN single point with band energies (8 atoms, 150 k-points, bands at 252 k-points): 7 s on 16 vCPUs (AMD EPYC).", "Together these used 48 vCPU-minutes."]}}